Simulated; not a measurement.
{"property": "binding of a point defect to a dislocation", "host": "SiC", "host_structure": "4H", "dislocation": "basal 30° Shockley partial", "burgers_vector": "1/3⟨1-100⟩, 1.78 Å long", "line": "⟨11-20⟩", "glide_plane": "(0001)", "core": "Si core", "form": "glide set, with its core atoms paired along the line", "defect": "C in place of Si", "series": ["Substitutes for Si, and its vacancy, at the basal 30° Shockley partial (Si core) in 4H-SiC, by defect", "C in place of Si at the dislocations of 4H-SiC, by dislocation"], "definition": "The defect's energy in the perfect crystal less that at its best place found at the core, each over the same cell without it, so that a positive value means attraction. The defect is defined by the atoms added and removed, and may take any shape. The main value has the Fermi level at the middle of each method's own gap, and on each side the charge that HSE06 makes stable there, among those found. The cores' own bands keep their filling.", "cell": "A periodic cell of 896 atoms, 12.3 Å long along the line, has two straight dislocations of opposite sign, joined by a ribbon of single Shockley stacking fault. Each lies 17 Å from the nearest other, and the cell was strained to cancel its mean stress, except along the line. The two cores are chemically unlike. One dislocation takes the defect.", "method": "Plane-wave PAW DFT in our DFT code, at 0 K, with no vibrations or spin–orbit coupling. Every run has a cutoff of 330 eV (the middle of its fade, and below the program's default for many elements) and Gaussian smearing of 0.01 eV. r²SCAN relaxed the structures, at its own lattice. The values in HSE06 and a dielectric-dependent r²SCAN hybrid (15.1% exact exchange, which is 1/ε∞ in r²SCAN) are single points on those. Each supercell's energy follows our DFT code's search for lower electronic states, magnetic ones included. The reference is a perfect supercell of 896 atoms with the same length along the line. Forces are under 0.02 eV/Å, at the k-point (¼, ¼, ¼). Charged cells have Kumagai and Oba's correction, with r²SCAN's static permittivity (a mean of 10.0), and the two cells are aligned by the potential at the atoms farthest from the cores. A charge counts only where our own test finds its carriers bound to the defect, and not spread through the cell or along a core. A carrier that only a hybrid's own relaxation would trap is missed.", "search": "At the core the learned potential PET-MAD made 62 relaxations, from unlike sites and from random leaps. At each charge of the main search another learned potential relaxed 40 starts. DFT relaxed 22 structures: the lowest of those and some sites picked for their strain or bonding, and at other charges its own lowest and some with a bond opened. The perfect crystal was searched likewise, with 8 in DFT.", "known_errors": "This kind of calculation missed its small check against measurements. In Si, r²SCAN binds neutral O 44% and neutral B 90% more strongly than measured, and neutral Au 53% more weakly, though measurements average over sites. A weaker check of sites, mostly against images of nitride alloys, passed with 9 of 10: in eight cases in GaN, AlN and diamond (four from one experiment) r²SCAN puts the solute on the observed side of the core, as its size alone would, and in GaN it picks the dislocation that gathers more Al, but not the one that gathers more Mg. Binding energies in other hosts, and the charge levels, are unchecked. In 15 repeats, a cell with 1.8 times the atoms changed r²SCAN's binding by 0.025 eV (3%) on average, and by up to 0.08 eV (20%) for a charged dopant in GaAs. In 5, a longer line changed it by 0.016 eV (1%) on average. In 29 random cases, two searches from different seeds, one twice as wide and neither with exchanges of atoms, gave main values within 0.05 eV in 25. For a vacancy and an interstitial in SiC they differed by 0.6 and 0.7 eV (19 and 66%). In 6 cases the energy at some charge differed by over 0.1 eV, so the other charges and the levels are less sure. On 67 bindings in 14 semiconductors, r²SCAN in VASP differed by 0.024 eV (2%) on average, and at most by 0.18 eV (43%), for Cu in InP. That leaves out five in which VASP ended in another spin state, and those in which it gave no value. In 58 tests of r²SCAN, PBEsol and RPBE on small cells, these settings gave forces within 0.5% of those at 600 eV with the default cores.", "charge": {"at_the_core": 0, "in_the_perfect_crystal": 0}, "binding_energy_eV": {"r²SCAN": 1.64, "HSE06": 1.6, "dielectric-dependent r²SCAN hybrid": 1.69}, "agreement": "All find attraction. They span 0.09 eV, or 5% of their mean size.", "by_charge": {"+2": {"r²SCAN at the core": "3 C at 1.51–1.52 Å, 0.0 μB", "r²SCAN in the perfect crystal": "leaves holes in a band"}, "+1": {"r²SCAN at the core": "3 C at 1.54–1.57 Å, 1.0 μB", "r²SCAN in the perfect crystal": "not calculated"}, "0": {"r²SCAN at the core": "3 C + 1 Si at 1.61–2.12 Å, 0.0 μB", "r²SCAN in the perfect crystal": "4 C at 1.67–1.68 Å, 0.0 μB", "binding_eV": {"r²SCAN": 1.64, "HSE06": 1.6}}, "−2": {"r²SCAN at the core": "leaves electrons in a band", "r²SCAN in the perfect crystal": "leaves electrons in a band"}}, "charge_levels": {"about": "Transitions between the charges that count, in eV above the perfect crystal's valence edge, so with no shallow, hydrogen-like ones. HSE06 has only the charges that r²SCAN makes stable in or near its gap, at the core or in the crystal. The core's are given only within the window in which the clean core stays neutral, as judged by the clean array's bands and by opening a bond to trap two carriers.", "r²SCAN": {"crystal's_gap": 2.61, "in_the_perfect_crystal": "none found", "window": [0.44, 2.44], "at_the_core": {"+2/0": 0.62}, "binding_eV_with_the_Fermi_level_at_the_window's_ends": [2.0, 1.64]}, "HSE06": {"crystal's_gap": 3.14, "in_the_perfect_crystal": "none found", "window": [0.72, 2.96], "at_the_core": {"+2/0": 0.94}, "binding_eV_with_the_Fermi_level_at_the_window's_ends": [2.03, 1.6]}}, "by_place": {"about": "r²SCAN's binding at each unlike place that it relaxed, with the charge 0 there and in the perfect crystal. The crystal has hexagonal and cubic sites, and the reference is the lower, so a place of the other sort includes their difference.", "columns": ["x from the core's middle (Å)", "y", "the clean site's volume (% over the crystal's)", "nearest atoms", "binding (eV)"], "rows": [[0.0, 0.5, 11.6, "3 C + 1 Si at 1.61–2.12 Å", 1.64], [0.0, 0.5, 11.1, "3 C + 1 Si at 1.61–2.13 Å", 1.64], [0.9, 2.9, -4.7, "4 C at 1.63–1.68 Å", 0.62], [11.6, 7.8, -0.7, "4 C at 1.67–1.68 Å", -0.08, "between the dislocations"]]}, "structures_in_r²SCAN": {"about": "Of the main states. Atoms are given in Å from the guest, with z along the line, and at the core y normal to (0001). The crystal's nearest neighbours are 1.89 Å apart. A Löwdin charge depends on its basis, and suits only a comparison of the two places.", "clean_core": {"period_ang": 6.16, "in_6.16_ang_of_line": {"rings_of_3_4_5_or_7_atoms": {"5": 3}, "atoms_without_their_four_usual_neighbours": {"Si bonded to 3 C and 1 Si": 2}}, "shortest_and_longest_bonds_ang": {"Si–C": [1.83, 1.99], "Si–Si": [2.36, 2.36]}, "least_and_greatest_bond_angle_deg": [91, 124]}, "at_the_core": {"ang_from_the_core's_middle": 0.5, "side": "the extra half-plane's (compressed)", "clean_site's_Voronoi_volume_percent_over_the_crystal's": 11.6, "clean_site's_neighbours": {"C": 3, "Si": 1}, "electron's_potential_energy_at_the_clean_site_over_the_far_atoms'_eV": 0.46, "nearest_atoms": "3 C + 1 Si at 1.61–2.12 Å", "ang_off_its_site": 0.11, "host_atoms_that_moved_over_0.3_bonds": 0, "Lowdin_charge_e": -0.14, "moment_added_to_the_cell_muB": 0.0, "atoms": ["C 0.00 0.00 0.00", "C -1.41 -0.75 -0.16", "C 0.00 1.58 -0.39", "C 1.39 -0.76 -0.63", "Si 0.06 -0.04 2.12", "Si 2.53 -0.23 0.81", "Si 0.90 2.36 1.05", "Si -2.50 -0.22 1.33", "Si -1.73 2.29 -0.33", "Si -2.38 -0.20 -1.73", "Si -1.32 -2.67 0.12", "C 1.66 -0.87 2.34", "C 0.03 1.75 2.59", "Si 0.87 2.26 -1.97", "Si 1.39 -2.69 -1.00", "C 2.63 1.66 0.94", "Si 2.45 -0.23 -2.20", "C -2.60 1.67 1.24", "C -1.50 -0.82 2.86"]}, "in_the_perfect_crystal": {"nearest_atoms": "4 C at 1.67–1.68 Å", "ang_off_its_site": 0.01, "host_atoms_that_moved_over_0.3_bonds": 0, "Lowdin_charge_e": 0.11, "moment_added_to_the_cell_muB": 0.0, "relaxation_volume_from_the_cell's_pressure_ang3": -9.8, "atoms": ["C 0.00 0.00 0.00", "C -1.57 -0.56 0.00", "C 0.79 -0.56 1.37", "C 0.79 -0.56 -1.37", "C 0.00 1.68 0.00", "Si -2.61 0.00 -1.52", "Si -2.61 0.00 1.52", "Si 2.62 0.00 1.50", "Si 2.62 0.00 -1.50", "Si -0.88 2.46 -1.52", "Si -0.88 2.46 1.52", "Si 1.76 2.46 0.00", "Si -0.01 0.00 3.03", "Si -0.01 0.00 -3.03", "Si -1.73 -2.49 0.00", "Si 0.87 -2.49 1.50", "Si 0.87 -2.49 -1.50", "C 0.00 -3.18 0.00"]}}, "run_times": ["r²SCAN relaxation of the host alone in the dipole's cell, with a search for lower electronic states, in our DFT code (896 atoms): 552 s on 32 vCPUs (AMD EPYC).", "a search of a defect's sites and shapes, with the learned potential PET-MAD, 2 runs (896 atoms): 307 to 323 s each on 16 vCPUs (AMD EPYC).", "r²SCAN relaxation of the defect in the dipole's cell, with a search for lower electronic states, in our DFT code, 21 runs (896 atoms): 31 to 85 s each on one H100.", "relaxations with a learned potential, and not DFT, 7 runs (896 atoms): 5 to 17 s each on one shared H100.", "r²SCAN relaxation of the defect in the dipole's cell, with a search for lower electronic states, in our DFT code (896 atoms): 874 s on 32 vCPUs (AMD EPYC).", "HSE06 single point of the defect in the dipole's cell, with a search for lower electronic states, in our DFT code, 2 runs (896 atoms): 59 to 60 s each on one H100.", "HSE06 single point of the host alone in the dipole's cell, with a search for lower electronic states, in our DFT code (896 atoms): 57 s on one H200.", "r²SCAN relaxation of carriers that the clean core traps, in the dipole's cell, with a search for lower electronic states, in our DFT code, 2 runs (896 atoms): 548 to 551 s each on 32 vCPUs (AMD EPYC).", "HSE06 single point of carriers that the clean core traps, in the dipole's cell, with a search for lower electronic states, in our DFT code (896 atoms): 56 s on one H200.", "dielectric-dependent r²SCAN hybrid single point of the defect in the dipole's cell, with a search for lower electronic states, in our DFT code (896 atoms): 85 s on one H100.", "dielectric-dependent r²SCAN hybrid single point of the host alone in the dipole's cell, with a search for lower electronic states, in our DFT code (896 atoms): 78 s on one H200.", "r²SCAN relaxation of the host alone in the perfect supercell, with a search for lower electronic states, in our DFT code (896 atoms): 455 s on 32 vCPUs (AMD EPYC).", "r²SCAN relaxation of the defect in the perfect supercell, with a search for lower electronic states, in our DFT code, 8 runs (896 atoms): 30 to 40 s each on one H100.", "HSE06 single point of the defect in the perfect supercell, with a search for lower electronic states, in our DFT code (896 atoms): 62 s on one H100.", "HSE06 single point of the host alone in the perfect supercell, with a search for lower electronic states, in our DFT code (896 atoms): 61 s on one H200.", "dielectric-dependent r²SCAN hybrid single point of the defect in the perfect supercell, with a search for lower electronic states, in our DFT code (896 atoms): 85 s on one H100.", "dielectric-dependent r²SCAN hybrid single point of the host alone in the perfect supercell, with a search for lower electronic states, in our DFT code (896 atoms): 88 s on one H100."]}